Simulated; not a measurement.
{"material": "amorphous SiO₂/largely crystalline HfO₂ with an oxide layer of 75% Th and 25% Ge", "family": "dipole layers between amorphous silica and largely crystalline hafnia", "design": {"dopant": "Ge", "codopant": "Th", "share": 75}, "added_cations_1e14_per_cm2": {"Ge": 1.81, "Th": 5.44}, "method": "Learned potentials made this structure. NEP89 quenched the two films, and PET-MAD relaxed them, and then, with every mass set to 25 u, melted the middle of the stack at 5000 K, held it at 3200 K for 4.5 ps, cooled it to 1400 K in 9 ps and then to 100 K, and relaxed it. r²SCAN at 500 eV (PAW, Γ point, dipole correction) then relaxed it for up to 12 steps, towards 0.12 eV/Å. Atoms tagged 0 stayed where the potentials put them, and those tagged 2 moved as one body. The undoped stacks' and crystalline oxides' values were calculated beforehand in the DFT code, with the same PAW files. A threshold shift is the vacuum step of a blank, which is the same stack with a layer of HfO₂, less this stack's.", "check_against_measurements": "This method missed its check: for six elements, differences between mean shifts were 0.32 V off, where 0.25 was allowed and predicting no change gives 0.44. That supports a large change's direction, and not its size. The other quantities are unchecked. No measured shift was compared for Ge. No measured shift was compared for Th.", "limits": "There is no silicon channel, gate metal or fixed charge, and the layer was put at the interface by hand. The potentials have no explicit long-range electrostatics. PET-MAD's energies favour large dipoles more than r²SCAN's do, so it probably exaggerates differences between layers. The slab's free faces can set its gap. The melt's height is fixed by an assumed volume for each oxide, which the added thickness mostly repeats.", "note": "This is one small glass. Its step scatters from glass to glass by 0.6 to 1.2 V, depending on the layer, so only the mean of many is a prediction. A state's shares are as the DFT code divides it among the atoms, and another division would give other shares.", "zero_of_the_shifts": "The blank only adds HfO₂ to HfO₂, which should shift nothing, yet its vacuum step lies 0.26 ± 0.05 V from that of the stack with no layer, for an unknown cause. So the zero of these shifts is unsure by about that much, and those from the blank were mostly more negative than the measured ones.", "threshold_shift_of_all_cells_V": {"mean": -0.305, "standard_error": 0.062, "cells": 126, "mean_from_the_stack_with_no_layer": -0.036}, "r2SCAN": {"vacuum_step_hafnia_less_silica_eV": -1.429, "slab_gap_eV": 4.183, "highest_filled_state_shares": {"O": 0.92, "Si": 0.0, "Hf": 0.02, "Th": 0.06, "Ge": 0.0}, "lowest_empty_state_shares": {"O": 0.45, "Si": 0.0, "Hf": 0.53, "Th": 0.02, "Ge": 0.0}, "threshold_shift_V": -0.064, "largest_force_left_eV_per_angstrom": 0.156, "dopants": {"Ge": {"effective_coordination_number": 4.44, "oxygen_bond_angstrom": 1.802, "share_of_its_oxygens_on_Si": 0.33, "share_of_its_oxygens_on_Hf": 0.22}, "Th": {"effective_coordination_number": 5.99, "oxygen_bond_angstrom": 2.352, "share_of_its_oxygens_on_Si": 0.33, "share_of_its_oxygens_on_Hf": 0.6}}, "Si_O_Si_bridges": 40, "oxygens_on_one_Si": 16, "O_O_bonds": 0}, "HSE06_on_that_structure": {"vacuum_step_hafnia_less_silica_eV": -1.557, "slab_gap_eV": 5.168}, "structure_from_the_learned_potentials": {"cell_angstrom": [10.5, 10.5, 30.0], "elements": "O Si Si O O Si Si O O Si O O Si O O O O O Si O O O O O O O O O Si O O Si O O O Si Si O O O Si O O O Si O O Si O O Si Si Si O Si O O O O Si O O Si Si Si O Si Si O O O O Hf Hf O Hf Hf O O O Hf Hf O O O O O O O O O O Hf O O O Hf Hf Hf O O O O O O Hf O Hf O O O O O O O O O Hf Hf Hf O O O Hf O O O Hf O O Hf Hf Hf O O Hf O O Hf O O Hf O Hf Th Th Th Ge Th O O O O O O O Th O O O Ge O O O O O Th O", "tags": "100010111110100100110000101010101110111100001000010111000110101000100110121112112212122212122221121221112221121211222221211111121211212222111122111111111111111111111111", "positions_angstrom": [[10.41, 0.19, 10.006], [2.773, 7.508, 6.288], [5.548, 6.995, 7.092], [3.584, 1.217, 8.033], [2.847, 1.792, 10.422], [3.217, 6.475, 8.798], [7.453, 7.212, 13.294], [4.81, 4.602, 13.654], [2.589, 9.741, 9.768], [2.297, 9.963, 13.249], [8.725, 2.224, 9.58], [2.497, 7.604, 7.888], [4.064, 5.275, 14.928], [8.548, 8.969, 6.13], [0.393, 4.509, 6.867], [1.592, 0.718, 12.457], [6.854, 7.806, 7.604], [10.115, 5.268, 9.23], [3.434, 0.586, 9.496], [6.281, 6.439, 12.473], [9.142, 8.653, 8.7], [6.147, 5.694, 6.331], [2.276, 0.732, 5.901], [8.913, 0.657, 7.667], [4.699, 6.672, 15.406], [10.33, 0.14, 5.523], [2.333, 3.272, 12.562], [8.212, 4.478, 7.574], [1.819, 2.092, 11.616], [4.796, 1.503, 5.751], [7.187, 8.819, 13.386], [2.027, 4.667, 6.82], [2.98, 7.013, 10.312], [0.329, 2.577, 11.039], [4.863, 0.041, 9.92], [0.05, 9.358, 9.121], [6.062, 3.86, 9.831], [1.126, 9.641, 14.316], [6.135, 2.285, 10.209], [2.45, 8.733, 12.197], [6.69, 4.342, 7.031], [7.545, 0.778, 5.407], [4.416, 7.71, 6.136], [2.776, 3.269, 6.411], [6.066, 0.723, 10.718], [5.593, 3.934, 8.174], [2.401, 5.958, 5.853], [9.656, 5.201, 7.682], [9.346, 6.672, 7.071], [5.795, 0.483, 12.254], [8.824, 0.057, 6.135], [4.268, 4.778, 17.64], [2.213, 8.418, 10.626], [0.669, 8.237, 10.154], [1.202, 10.078, 6.228], [2.55, 5.073, 8.309], [4.798, 6.534, 8.452], [7.549, 6.579, 14.825], [5.188, 4.47, 11.079], [6.364, 1.635, 6.164], [7.478, 4.625, 10.15], [6.475, 1.238, 7.746], [9.668, 1.435, 10.663], [3.366, 1.736, 6.518], [7.773, 1.135, 8.73], [0.888, 9.844, 7.819], [5.918, 4.846, 12.518], [8.456, 7.984, 7.396], [6.737, 3.186, 5.919], [4.291, 4.157, 16.116], [7.379, 0.11, 9.939], [1.851, 8.677, 5.635], [4.338, 3.236, 20.509], [4.549, 2.236, 24.167], [8.868, 6.694, 12.606], [8.029, 9.479, 20.019], [4.56, 9.676, 19.976], [2.798, 1.088, 24.591], [2.272, 9.429, 16.788], [1.389, 1.254, 18.176], [2.796, 10.153, 23.064], [6.301, 10.152, 23.062], [2.845, 4.706, 20.95], [4.548, 3.489, 22.586], [0.369, 4.207, 18.475], [6.301, 8.779, 24.532], [9.799, 8.778, 24.544], [8.06, 8.741, 22.581], [1.218, 9.097, 19.309], [2.796, 6.34, 24.593], [6.331, 9.837, 20.95], [4.549, 0.764, 22.776], [9.796, 4.898, 23.068], [8.048, 6.017, 22.773], [6.3, 1.087, 24.59], [5.119, 1.013, 15.841], [9.466, 5.598, 18.994], [4.548, 7.486, 24.164], [2.249, 7.582, 18.128], [1.04, 8.74, 22.581], [8.051, 3.491, 22.584], [3.997, 8.13, 18.988], [6.215, 4.49, 20.922], [0.806, 7.41, 16.637], [1.048, 0.768, 22.775], [2.795, 4.9, 23.071], [4.547, 6.014, 22.778], [1.098, 3.8, 20.378], [2.89, 10.178, 20.932], [6.3, 3.528, 24.538], [5.942, 1.996, 20.366], [8.05, 0.767, 22.772], [4.697, 0.385, 18.371], [9.874, 4.864, 20.944], [1.047, 3.489, 22.588], [2.794, 8.78, 24.532], [6.298, 6.339, 24.591], [8.05, 2.234, 24.166], [6.298, 4.901, 23.068], [5.729, 10.299, 14.146], [4.549, 8.739, 22.581], [5.664, 5.528, 17.946], [9.021, 7.594, 19.986], [1.224, 0.642, 20.061], [9.068, 4.092, 16.005], [2.515, 2.209, 20.493], [9.938, 9.97, 20.897], [8.05, 7.486, 24.164], [3.043, 5.824, 17.735], [9.794, 3.526, 24.542], [0.348, 8.017, 20.681], [7.956, 2.888, 14.787], [1.045, 7.488, 24.165], [6.475, 9.397, 15.932], [9.795, 6.335, 24.593], [9.799, 10.148, 23.066], [9.798, 1.083, 24.593], [1.046, 6.015, 22.777], [6.498, 0.354, 17.355], [8.655, 6.48, 17.377], [4.059, 3.452, 18.539], [7.535, 3.094, 20.562], [2.798, 3.529, 24.543], [1.047, 2.234, 24.17], [9.235, 10.399, 13.904], [9.67, 2.22, 17.647], [3.048, 1.15, 16.563], [1.579, 3.821, 14.06], [9.302, 4.876, 11.245], [10.329, 2.135, 20.157], [2.446, 5.283, 14.594], [0.066, 4.588, 13.52], [9.614, 2.005, 14.52], [8.143, 0.686, 18.894], [8.291, 3.888, 18.918], [9.64, 8.366, 15.026], [9.79, 6.128, 15.293], [10.092, 0.032, 16.391], [7.304, 4.019, 12.996], [7.281, 1.016, 14.289], [0.608, 9.115, 16.026], [7.566, 1.986, 16.67], [0.94, 6.564, 19.445], [8.967, 1.011, 12.014], [6.824, 8.987, 18.471], [1.818, 2.585, 15.289], [6.461, 7.227, 16.847], [3.642, 10.31, 14.048]]}, "structure_after_r2SCAN": {"cell_angstrom": [10.5, 10.5, 30.0], "elements": "O Si Si O O Si Si O O Si O O Si O O O O O Si O O O O O O O O O Si O O Si O O O Si Si O O O Si O O O Si O O Si O O Si Si Si O Si O O O O Si O O Si Si Si O Si Si O O O O Hf Hf O Hf Hf O O O Hf Hf O O O O O O O O O O Hf O O O Hf Hf Hf O O O O O O Hf O Hf O O O O O O O O O Hf Hf Hf O O O Hf O O O Hf O O Hf Hf Hf O O Hf O O Hf O O Hf O Hf Th Th Th Ge Th O O O O O O O Th O O O Ge O O O O O Th O", "tags": "100010111110100100110000101010101110111100001000010111000110101000100110121112112212122212122221121221112221121211222221211111121211212222111122111111111111111111111111", "positions_angstrom": [[10.309, 0.149, 10.052], [2.773, 7.508, 6.288], [5.548, 6.995, 7.092], [3.584, 1.217, 8.033], [3.076, 1.847, 10.406], [3.217, 6.475, 8.798], [7.251, 7.395, 13.045], [4.342, 5.166, 13.284], [2.583, 9.787, 9.835], [2.126, 10.052, 13.15], [8.727, 2.266, 9.513], [2.497, 7.604, 7.888], [3.712, 5.658, 14.681], [8.548, 8.969, 6.13], [0.393, 4.509, 6.867], [1.632, 0.815, 12.263], [6.854, 7.806, 7.604], [10.115, 5.268, 9.23], [3.491, 0.569, 9.479], [6.122, 6.666, 12.13], [9.142, 8.653, 8.7], [6.147, 5.694, 6.331], [2.276, 0.732, 5.901], [8.913, 0.657, 7.667], [4.291, 7.057, 15.224], [10.33, 0.14, 5.523], [2.309, 3.387, 12.458], [8.212, 4.478, 7.574], [1.92, 2.191, 11.464], [4.796, 1.503, 5.751], [7.051, 9.012, 13.139], [2.027, 4.667, 6.82], [2.991, 7.036, 10.311], [0.507, 2.627, 10.717], [4.94, -0.048, 9.705], [0.05, 9.358, 9.121], [5.972, 3.863, 9.805], [0.891, 9.952, 14.189], [6.06, 2.3, 10.219], [2.297, 8.727, 12.223], [6.69, 4.342, 7.031], [7.545, 0.778, 5.407], [4.416, 7.71, 6.136], [2.776, 3.269, 6.411], [5.989, 0.719, 10.64], [5.593, 3.934, 8.174], [2.401, 5.958, 5.853], [9.656, 5.201, 7.682], [9.346, 6.672, 7.071], [5.452, 0.486, 12.104], [8.824, 0.057, 6.135], [4.004, 4.915, 17.297], [2.204, 8.426, 10.631], [0.683, 8.227, 10.109], [1.202, 10.078, 6.228], [2.55, 5.073, 8.309], [4.798, 6.534, 8.452], [7.203, 6.808, 14.584], [4.993, 4.569, 10.89], [6.364, 1.635, 6.164], [7.372, 4.623, 10.129], [6.475, 1.238, 7.746], [9.751, 1.551, 10.584], [3.366, 1.736, 6.518], [7.773, 1.135, 8.73], [0.888, 9.844, 7.819], [5.617, 5.118, 12.317], [8.456, 7.984, 7.396], [6.737, 3.186, 5.919], [4.135, 4.444, 15.722], [7.4, 0.169, 9.998], [1.851, 8.677, 5.635], [3.989, 3.416, 20.14], [4.216, 2.499, 23.802], [8.687, 6.738, 12.508], [7.703, 9.63, 19.741], [4.252, 9.727, 19.713], [2.465, 1.351, 24.226], [1.996, 9.444, 16.559], [1.065, 1.39, 17.835], [2.463, 10.416, 22.699], [5.968, 10.415, 22.697], [2.527, 4.912, 20.578], [4.216, 3.752, 22.22], [0.034, 4.385, 18.098], [5.968, 9.042, 24.167], [9.466, 9.041, 24.178], [7.727, 9.004, 22.215], [0.91, 9.237, 19.011], [2.463, 6.603, 24.227], [6.012, 10.145, 20.636], [4.216, 1.027, 22.411], [9.463, 5.161, 22.703], [7.715, 6.28, 22.407], [5.967, 1.35, 24.225], [4.872, 1.157, 15.638], [9.149, 5.789, 18.634], [4.215, 7.75, 23.799], [1.958, 7.639, 17.867], [0.707, 9.004, 22.215], [7.718, 3.754, 22.218], [3.666, 8.163, 18.775], [5.887, 4.787, 20.577], [0.471, 7.462, 16.411], [0.715, 1.031, 22.41], [2.462, 5.163, 22.705], [4.214, 6.277, 22.412], [0.762, 4.004, 20.016], [2.574, 10.377, 20.588], [5.967, 3.792, 24.173], [5.664, 2.275, 19.962], [7.718, 1.03, 22.407], [4.285, 0.472, 18.12], [9.509, 5.051, 20.595], [0.714, 3.752, 22.223], [2.461, 9.043, 24.167], [5.965, 6.602, 24.226], [7.718, 2.497, 23.801], [5.965, 5.164, 22.702], [5.505, 10.422, 14.014], [4.216, 9.002, 22.215], [5.366, 5.687, 17.681], [8.705, 7.774, 19.655], [0.902, 0.814, 19.724], [8.604, 4.377, 15.725], [2.186, 2.413, 20.137], [9.611, 10.17, 20.56], [7.717, 7.75, 23.798], [2.723, 5.889, 17.405], [9.461, 3.79, 24.177], [0.024, 8.19, 20.363], [7.424, 3.082, 14.724], [0.712, 7.751, 23.8], [6.421, 9.64, 15.748], [9.462, 6.598, 24.228], [9.466, 10.412, 22.701], [9.465, 1.346, 24.228], [0.713, 6.278, 22.412], [6.161, 0.543, 17.208], [8.328, 6.735, 17.067], [3.777, 3.562, 18.148], [7.208, 3.421, 20.207], [2.465, 3.792, 24.178], [0.714, 2.497, 23.805], [8.956, 10.625, 13.867], [9.38, 2.362, 17.266], [2.75, 1.159, 16.293], [1.423, 3.944, 13.879], [9.205, 4.866, 11.189], [10.025, 2.326, 19.797], [2.071, 5.506, 14.446], [-0.132, 4.557, 13.272], [9.163, 2.142, 14.825], [7.889, 0.733, 18.512], [7.974, 4.126, 18.55], [9.47, 8.486, 14.667], [9.476, 6.252, 14.988], [9.772, 0.028, 16.236], [6.842, 4.216, 12.992], [6.964, 1.253, 13.978], [0.33, 9.166, 15.808], [7.096, 2.257, 16.554], [0.642, 6.688, 19.199], [9.11, 1.455, 12.031], [6.33, 9.12, 18.319], [1.534, 2.722, 15.114], [6.159, 7.428, 16.627], [3.435, 10.345, 14.024]]}, "run_times": ["melt and quench of 2 cells with the learned potential PET-MAD, 64 runs (168 atoms): 3,576 to 6,918 s each on 4 vCPUs (AMD EPYC, Intel Xeon).", "r²SCAN relaxation, 127 runs (168 atoms): 183 to 1,219 s each on 16 vCPUs (AMD EPYC, Intel Xeon).", "HSE06 single point, 4 runs (168 atoms): 518 to 1,259 s each on 16 vCPUs (AMD EPYC, Intel Xeon)."]}